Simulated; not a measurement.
{"formula": "Ca2MoO5", "space_group": "C2", "property": "spin–orbit splittings at the band edges", "method": {"name": "r²SCAN with spin–orbit coupling", "program": "dft", "known_error": "In our tests on 11 semiconductors with no atom heavier than tellurium, r²SCAN's split-off energies were typically 5% under the measured ones (in Carrier and Wei, arXiv:cond-mat/0403409), while its gaps are usually too narrow, and its spin splittings have had only one test against measurement (Sakano et al., arXiv:1205.3005)."}, "notes": ["The bands, and so the gap, were made self-consistent with spin–orbit coupling, with no atom moved.", "Coordinates of k are in the reciprocal axes of the conventional cell.", "The remaining notes are on the crystal's structure and ground state.", "In a wide-gap oxide of Ti, V, Nb, Ta, Mo or W, the gap in r²SCAN is typically 0 to 15% below the measured edge of absorption, by our tests."], "structure": {"cell": {"a": 10.414, "b": 4.339, "c": 6.45, "beta": 124.41}, "sites": [["Ca", "4c", 0.1963, 0, 0.7431], ["Mo", "2a", 0, 0.0648, 0], ["O", "2a", 0, 0.4727, 0], ["O", "4c", 0.0454, 0.9758, 0.318], ["O", "4c", 0.2134, 0.9985, 0.1276]], "relaxed_in": "r²SCAN", "starting_structure": "a calculated one from the Alexandria database"}, "values": {"r²SCAN_gap_without_the_coupling_eV": 3.32, "r²SCAN_gap_with_the_coupling_eV": 3.28, "valence_top_at": "zone-boundary point k = (1, 0, −0.5)", "conduction_bottom_at": "near k = (0.25, 0, 0.33)", "valence_spin_splitting_meV": 0, "valence_spin_splitting_coefficient_α_eV_Å": "under 0.05", "conduction_spin_splitting_meV": 70, "conduction_spin_splitting_coefficient_α_eV_Å": 0.4}, "ground_state": {"method": "r²SCAN", "program": "dft", "energy_above_hull_meV_per_atom": 71, "magnetic_order": "none"}, "notes_on_the_results": {"notes": ["Without the coupling, neither edge is a threefold level that lies clear of the other bands, so no split-off energy is given.", "Spins at the valence edge: the band's two branches lie within 1 meV of each other. Near the zone-boundary point k = (1, 0, −0.5) they have no splitting that is linear in k, or one with a coefficient under 0.05 eV Å.", "Spins at the conduction edge: the band's two branches lie 70 meV apart. The edge lies 0.177 Å⁻¹ from the zone-boundary point k = (0, 0, 0.5), where time reversal makes them meet, and 57 meV lower than the band there. Near that point they part by 2αk, with a linear coefficient α of 0.40 eV Å roughly along [3 0 −2] and next to nothing across it. The spins keep mostly to one axis, roughly along [3 0 1]. Their component along it makes up 100% of their squared length, with each direction of k weighted by its splitting squared. By the same measure, Rashba's pattern makes up 9%."]}, "run_times": {"this_property": ["r²SCAN+SOC single point with band energies (8 atoms, 72 k-points, with a search for the band edges over many further k-points): 18 s on 16 vCPUs (AMD EPYC)."]}}